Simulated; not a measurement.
{"formula": "In3O3(PO4)", "space_group": "R3m", "property": "relaxed structure and formation energy", "method": {"name": "r²SCAN", "program": "dft", "known_error": "On oxides and halides in our tests, it missed measured formation enthalpies by 0.07 eV per atom and volumes by 1% on average. Its competing phases and elements may have used any of our builds. Put on one zero, their energies agreed within 0.13 meV per atom in nine of ten, but about one magnetic run in fifty ended in another state."}, "notes": ["A learned potential took the relaxation's first steps, and DFT finished it. No distortion of lower symmetry was looked for, except any that an order of spins or orbitals brings, so the crystal may be unstable against one.", "The hull is built from a list of measured and predicted phases of these elements, in the same method. Most of those were relaxed by a learned potential and then loosely by DFT, which in a few left the potential's cell as it was.", "A label such as O1 counts that element's sites, in the structure's order.", "Our list of phases has no other structure of this formula, so none was compared.", "The gap in r²SCAN is typically 20 to 30% too narrow, by our tests."], "structure": {"cell": {"a": 8.446, "c": 7.427}, "sites": [["In", "9b", 0.135, 0.865, 0], ["P", "3a", 0, 0, 0.6033], ["O", "3a", 0, 0, 0.8164], ["O", "9b", 0.2089, 0.7911, 0.772], ["O", "9b", 0.2329, 0.7671, 0.2102]], "relaxed_in": "r²SCAN", "before_relaxation": {"source": "a calculated one from the Alexandria database", "space_group": "R3m", "cell": {"a": 8.6, "c": 7.457}, "sites": [["In", "9b", 0.1341, 0.8659, 0], ["P", "3a", 0, 0, 0.6], ["O", "3a", 0, 0, 0.8145], ["O", "9b", 0.2088, 0.7912, 0.7714], ["O", "9b", 0.2338, 0.7662, 0.2076]]}}, "values": {"formation_energy_eV_per_atom": -2.0, "energy_above_hull_meV_per_atom": 70, "cohesive_energy_eV_per_atom": 4.77, "band_gap_eV": 2.72, "gap_is_direct": true, "least_direct_gap_eV": 2.72, "density_g_per_cm3": 5.29, "volume_Å3_per_atom": 13.9, "magnetic_order": "none", "dimensions_of_bonding": 3, "is_polar": true, "nearest_neighbours_Å": {"P–O": 1.54, "In–O": 2.01}, "neighbours": {"In": "5 O (4 at 2.01 to 2.12 and 1 at 2.40 Å)", "P": "4 O (3 at 1.54 and 1 at 1.58 Å)", "O1": "1 P at 1.58 Å and 3 In at 2.40 Å", "O2": "3 In (1 at 2.01 and 2 at 2.06 Å)", "O3": "1 P at 1.54 Å and 1 In at 2.12 Å (P–O–In 149°)"}, "shortest_distances_of_other_pairs_Å": {"In–In": 3.42}, "lowest_mixture_of_other_formulas": [{"formula": "InPO4", "space_group": "Cmcm", "share_of_atoms": 0.545, "formation_energy_eV_per_atom": -2.253, "structure_is_from": "the Materials Project"}, {"formula": "In2O3", "space_group": "Ia-3", "share_of_atoms": 0.455, "formation_energy_eV_per_atom": -1.851, "structure_is_from": "the Materials Project"}], "energy_above_that_mixture_meV_per_atom": 70}, "notes_on_the_results": {"notes": ["Through its 5 O, In shares edges with 2 In, and corners with 4 In (In–O–In 123°) and 2 P. Through its 4 O, P shares corners with 6 In.", "The formation energy is relative to tetragonal In, black P (measured enthalpies usually start from red P or else from white P, which lies higher) and O₂ molecules.", "The relaxed crystal is itself among the listed phases, one built by analogy with a form of Ga₃PO₇.", "No moments survive from a start with parallel spins.", "The band gap is direct, at Γ."]}, "run_times": {"relaxation_and_ground_state": ["The learned potential PET-MAD, first guess at the structure, which DFT may not use (11 atoms): 22 s on 4 vCPUs (AMD EPYC).", "r²SCAN single point, 2 runs (11 atoms): 9 s (80 k-points, spin-polarised) and 17 s (7×7×7 k-mesh) on 4 vCPUs (AMD EPYC).", "r²SCAN relaxation (11 atoms, 80 k-points, 6 steps): 14 s on 4 vCPUs (AMD EPYC).", "r²SCAN single point with band energies, 2 runs (11 atoms, 80 k-points): 9 s (bands at 14 k-points) and 15 s (bands at 63 k-points) on 4 vCPUs (AMD EPYC).", "Together these used 5.7 vCPU-minutes."]}}